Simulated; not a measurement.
{"material": "NbN on 6H-SiC(000-1)", "family": "contacts to silicon carbide", "design": {"semiconductor": "6H-SiC", "face": "(000-1)", "contact": "NbN"}, "name": "NbN on 6H-SiC(000-1)", "semiconductor": "6H-SiC", "semiconductor_face": "(000-1)", "contact": "NbN", "contact_structure": "rock salt", "contact_space_group": "Fm-3m", "spin": "none, so any magnetic order is left out", "terminating_element": null, "segregated_element": null, "method": "Periodic cells of alternating semiconductor and contact, each with two interfaces and its own orientation of the contact, which takes the strain. The learned potential PET-MAD chose each cell's endings and arrangement. Our DFT code then relaxed all but the semiconductor's middle in r²SCAN (PAW, 480 eV). A barrier joins r²SCAN's Fermi level to the bulk's HSE06 band edges through the electrostatic potential in that middle, with spin–orbit coupling in the valence edge. It is the named face's, and the interface energy is the mean of that face's and the opposite one's. The interface energy is against the bulk semiconductor and a bulk supercell of the strained contact that is free to distort, at the chemical potentials given, which are in the middle of any range that is left free, and against the pure element for any added atoms. That supercell has the area in which the cell was searched, and is at least 8 Å thick. The interface energy with no reservoir has each cell at the potentials that favour it least, of those that the two crystals allow. A relaxation has settled once its forces are under 0.12 eV/Å and the next step promises under 0.03 eV, or once they are under 0.35 eV/Å and two steps have gained under 0.03 eV.", "check_against_measurements": {"summary": "This method failed its comparison with measurements on such contacts. Against 8 published barriers of cleanly laid or reacted contacts on bare 6H-SiC, it was 0.39 eV off (root mean square), and 0.18 eV too high on average. Seven more, on oxygen-covered 3C-SiC, were 0.71 eV too low. Over all 15, the difference between two contacts was 0.51 eV off, which is worse than the 0.41 eV of predicting none, and had the right sign in only 12 of 23 pairs that differ by 0.2 eV or more. Most compounds, and interface energies, are unchecked. The calculated gaps are 0.11 to 0.14 eV under the measured ones in Hara's thesis (Kyoto University). So these values are this method's, and aren't known to be a real contact's.", "properties": {}}, "notes": ["with one cell, the barrier is that of the arrangement found, and another search could give a different one", "on this polar face the barrier is rough, as the potential's slope in the semiconductor's middle is followed in a straight line to the face", "every interface is clean and at 0 K; the search lets the outer 3 to 4 Å of each crystal mix, which for a reactive metal can take up most or all of the contact, as that may be only 11 Å thick", "the search is short and can miss the lowest arrangement, and the barriers have no image lowering or band bending", "the k-mesh is shifted to leave out the zone's centre, so states at a band's very edge aren't sampled; a negative barrier means that the Fermi level lies in the band, and its size is rough", "VASP supplied the band edges' small steps from the k-mesh to the true extrema, and the spin–orbit shift", "the search could add or remove outer atoms, so the element that meets the contact needn't be the one that usually ends this face"], "electron_barrier_eV": 1.01, "hole_barrier_eV": 1.9, "hse06_band_gap_eV": 2.91, "interface_energy_J_per_m2": 0.29, "interface_energy_with_no_reservoir_J_per_m2": 0.65, "values_are": "means over the cells", "cells_without_a_result": 0, "barrier_standard_error_eV": 0.27, "barrier_standard_error_is": "from the 0.27 eV by which such a contact's cells usually scatter", "chemical_potentials_against_the_elements_eV": {"Si": -0.36, "C": -0.36, "Nb": -1.11, "N": -1.11}, "cells": [{"contact_face": "(111)", "contact_strains_percent": [-1.4, -1.4], "area_angstrom2": 24.6, "formula": "C27N15Nb14Si27", "electron_barrier_eV": 1.01, "hole_barrier_eV": 1.9, "interface_energy_J_per_m2": 0.29, "rough_electron_barrier_at_the_opposite_face_eV": 1.09, "k_mesh": [6, 6, 1], "largest_force_eV_per_angstrom": 0.199, "relaxation_settled": true, "thickest_mixed_layer_angstrom": 0.0, "contact_atoms": 29, "contact_atoms_over_3.6_angstrom_from_the_semiconductors": 18, "structure_from_the_learned_potential": {"lattice_angstrom": [[4.615, 2.664, 0.0], [-4.615, 2.664, 0.0], [-0.013, -0.06, 35.528]], "species": ["N", "N", "N", "Nb", "Nb", "Nb", "N", "N", "N", "Si", "Si", "Si", "C", "C", "C", "Si", "Si", "Si", "C", "C", "C", "Si", "Si", "Si", "C", "C", "C", "Si", "Si", "Si", "C", "C", "C", "Si", "Si", "Si", "C", "C", "C", "Si", "Si", "Si", "C", "C", "C", "Si", "Si", "Si", "C", "C", "C", "Si", "Si", "Si", "C", "C", "C", "Si", "Si", "Si", "C", "C", "C", "Nb", "Nb", "N", "N", "N", "Nb", "Nb", "Nb", "N", "N", "N", "Nb", "Nb", "Nb", "N", "N", "N", "Nb", "Nb", "Nb"], "cartesian_positions_angstrom": [[1.546, 2.816, -14.635], [0.056, 5.276, -14.629], [-1.587, 2.611, -14.616], [1.54, 0.965, -13.34], [-0.035, 3.52, -13.318], [3.126, 3.517, -13.318], [-3.074, 1.782, -12.163], [-1.535, 4.446, -12.106], [0.0, 1.782, -12.105], [-3.076, 1.781, -10.419], [-1.538, 4.443, -10.37], [0.001, 1.779, -10.369], [-3.076, 3.55, -9.764], [0.006, 3.558, -9.764], [3.072, 3.558, -9.764], [-3.076, 3.551, -7.868], [0.004, 3.556, -7.868], [3.075, 3.556, -7.868], [0.0, 5.331, -7.248], [1.539, 2.664, -7.248], [-1.536, 2.666, -7.249], [-1.538, 2.666, -5.35], [-0.0, 0.002, -5.349], [1.539, 2.666, -5.35], [1.538, 0.889, -4.721], [-1.539, 0.889, -4.721], [0.0, 3.553, -4.721], [1.538, 0.888, -2.831], [-1.538, 0.888, -2.831], [0.0, 3.553, -2.831], [0.0, 1.776, -2.204], [1.538, 4.441, -2.204], [-1.538, 4.441, -2.204], [0.0, 1.776, -0.317], [1.538, 4.441, -0.317], [-1.538, 4.441, -0.317], [-1.538, 2.664, 0.307], [0.0, 0.0, 0.307], [1.538, 2.664, 0.307], [-1.538, 2.664, 2.2], [0.0, 0.0, 2.2], [1.538, 2.664, 2.2], [0.0, 1.776, 2.831], [1.538, 4.441, 2.831], [-1.538, 4.441, 2.831], [0.0, 1.774, 4.718], [1.538, 4.439, 4.716], [-1.539, 4.439, 4.716], [1.54, 0.885, 5.349], [-1.54, 0.885, 5.348], [-0.0, 3.552, 5.348], [-3.074, 3.548, 7.232], [3.074, 3.548, 7.231], [-0.001, 3.552, 7.231], [1.528, 2.656, 7.858], [-1.529, 2.654, 7.858], [-0.0, 0.008, 7.857], [1.498, 2.638, 9.748], [0.0, 0.043, 9.749], [-1.497, 2.637, 9.75], [-0.0, 3.601, 10.409], [-3.031, 3.525, 10.41], [3.033, 3.522, 10.411], [3.074, 1.772, 12.077], [-3.078, 1.775, 12.09], [1.46, 2.653, 13.161], [0.031, 0.066, 13.163], [-1.499, 2.595, 13.171], [-0.075, 3.543, 14.374], [1.566, 0.953, 14.378], [3.115, 3.484, 14.376], [-1.544, 4.429, 15.829], [-0.001, 1.767, 15.804], [1.538, 4.441, 15.592], [-1.675, 2.57, 17.093], [0.128, -0.105, 17.092], [1.54, 2.83, 17.084], [3.186, 3.458, 18.399], [-0.117, 3.46, 18.398], [-3.088, 3.687, 18.318], [3.02, 1.702, 19.784], [0.041, 1.714, 19.79], [-3.08, 1.802, 19.494]]}, "structure_relaxed_in_r2scan": {"lattice_angstrom": [[4.615, 2.664, 0.0], [-4.615, 2.664, 0.0], [-0.024, -0.126, 35.504]], "species": ["N", "N", "N", "Nb", "Nb", "Nb", "N", "N", "N", "Si", "Si", "Si", "C", "C", "C", "Si", "Si", "Si", "C", "C", "C", "Si", "Si", "Si", "C", "C", "C", "Si", "Si", "Si", "C", "C", "C", "Si", "Si", "Si", "C", "C", "C", "Si", "Si", "Si", "C", "C", "C", "Si", "Si", "Si", "C", "C", "C", "Si", "Si", "Si", "C", "C", "C", "Si", "Si", "Si", "C", "C", "C", "Nb", "Nb", "N", "N", "N", "Nb", "Nb", "Nb", "N", "N", "N", "Nb", "Nb", "Nb", "N", "N", "N", "Nb", "Nb", "Nb"], "cartesian_positions_angstrom": [[1.572, 2.8, -14.701], [-0.028, 5.253, -14.566], [-1.518, 2.633, -14.527], [1.53, 0.968, -13.391], [0.09, 3.489, -13.32], [3.028, 3.489, -13.327], [-3.068, 1.772, -12.133], [-1.514, 4.443, -12.14], [-0.018, 1.778, -12.128], [-3.077, 1.78, -10.384], [-1.536, 4.437, -10.391], [-0.004, 1.772, -10.382], [-3.076, 3.556, -9.766], [-0.002, 3.55, -9.764], [3.076, 3.548, -9.764], [-3.076, 3.552, -7.873], [0.0, 3.552, -7.874], [3.076, 3.55, -7.874], [0.0, 5.328, -7.245], [1.538, 2.663, -7.243], [-1.538, 2.662, -7.245], [-1.54, 2.664, -5.352], [-0.0, -0.0, -5.351], [1.536, 2.665, -5.351], [1.537, 0.889, -4.718], [-1.539, 0.888, -4.718], [-0.003, 3.553, -4.718], [1.538, 0.888, -2.831], [-1.538, 0.888, -2.831], [0.0, 3.553, -2.831], [0.0, 1.776, -2.204], [1.538, 4.441, -2.204], [-1.538, 4.441, -2.204], [0.0, 1.776, -0.317], [1.538, 4.441, -0.317], [-1.538, 4.441, -0.317], [-1.538, 2.664, 0.307], [0.0, 0.0, 0.307], [1.538, 2.664, 0.307], [-1.538, 2.664, 2.2], [0.0, 0.0, 2.2], [1.538, 2.664, 2.2], [0.0, 1.776, 2.831], [1.538, 4.441, 2.831], [-1.538, 4.441, 2.831], [-0.001, 1.777, 4.721], [1.538, 4.44, 4.718], [-1.538, 4.44, 4.718], [1.54, 0.886, 5.344], [-1.541, 0.886, 5.346], [-0.0, 3.555, 5.347], [-3.078, 3.553, 7.233], [3.076, 3.549, 7.235], [-0.001, 3.556, 7.236], [1.527, 2.66, 7.856], [-1.532, 2.658, 7.851], [0.002, 0.011, 7.86], [1.505, 2.645, 9.753], [-0.002, 0.04, 9.756], [-1.506, 2.644, 9.752], [-0.002, 3.603, 10.405], [-3.031, 3.529, 10.404], [3.031, 3.526, 10.405], [3.073, 1.772, 12.064], [-3.088, 1.776, 12.088], [1.476, 2.692, 13.204], [0.055, 0.072, 13.161], [-1.523, 2.593, 13.171], [-0.124, 3.566, 14.383], [1.587, 0.977, 14.383], [3.159, 3.476, 14.363], [-1.583, 4.455, 15.828], [0.002, 1.783, 15.783], [1.529, 4.444, 15.567], [-1.654, 2.556, 17.042], [0.078, -0.099, 17.038], [1.528, 2.886, 17.08], [3.137, 3.478, 18.424], [-0.074, 3.472, 18.409], [-3.138, 3.646, 18.242], [2.984, 1.592, 19.694], [0.028, 1.63, 19.785], [-3.083, 1.857, 19.564]]}}], "notes_on_the_results": {"notes": ["at this strain the contact's ideal crystal is unstable, and distorts in the cell as it does in the bulk; the interface energy is rough, since a thin film needn't distort just as that bulk does, and each 0.03 eV an atom between them is worth about 0.3 J/m², or 28% of a typical 1 J/m²", "the search could add or remove atoms at the chemical potentials given, as if from a reservoir, and the interface energy includes what that gained; had the two crystals been their only source, with pure elements left over, the same cells would give 0.65 J/m², or less if those elements reacted in turn"]}, "run_times": ["structure search with the learned potential PET-MAD, 2 runs (83 to 193 atoms): 526 to 609 s each on 16 vCPUs (AMD EPYC, Intel Xeon).", "r²SCAN relaxation in our DFT code (83 atoms): 212 s on 16 vCPUs (Intel Xeon).", "r²SCAN single point in our DFT code (83 atoms): 157 s on 16 vCPUs (Intel Xeon).", "relaxation of the strained bulk contact with the learned potential PET-MAD (2 atoms): 14 s on 4 vCPUs (AMD EPYC).", "relaxations of a shaken bulk supercell with the learned potential PET-MAD (24 atoms): 27 s on 16 vCPUs (Intel Xeon).", "r²SCAN relaxation of a bulk supercell of the contact in our DFT code (24 atoms): 42 s on 16 vCPUs (Intel Xeon).", "r²SCAN single point of a bulk supercell of the contact in our DFT code, 2 runs (24 atoms): 25 to 47 s each on 16 vCPUs (Intel Xeon).", "r²SCAN single points of the bulk references in our DFT code (2 atoms): 8 s on 16 vCPUs (Intel Xeon)."]}